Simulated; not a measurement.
{"formula": "CaAl2Ge2O8", "space_group": "P-3", "property": "Seebeck coefficient against doping and temperature", "of": {"carriers": "electrons"}, "method": {"name": "Boltzmann equation at a constant relaxation time, on r²SCAN's bands with spin–orbit coupling", "program": "The DFT code and BoltzTraP2 26.3.1", "known_error": "In our only tests with gaps over 1 eV in r²SCAN, on three oxides and TiCoSb, whose gaps reach 2.2 eV, it fell short of all 14 measured coefficients, typically by a third."}, "notes": ["BoltzTraP2 interpolated the bands from 94 k-points that symmetry leaves distinct, and misses further points near the edges by about 1 meV.", "Each mass is that of one parabolic band with as many electrons and the same conductivity or Seebeck coefficient.", "The values without an axis are for grains of all orientations side by side.", "While one sign of carrier conducts, the coefficient depends on how the relaxation time changes with energy, and not on its length. The second set of values has scattering in proportion to the density of states, which in doped crystals missed measurements by more, nearly always falling short, and sometimes had the wrong sign.", "The highest power factor is sought among the dopings of 10¹⁷ to 10²¹ per cm³ that give the coefficient the carriers' own sign, and leave the Fermi level within 0.5 eV of the gap.", "Doping only moves the Fermi level in the static crystal's bands, which is crude at 10²¹ per cm³. Phonon drag and polarons are left out, and whether the crystal can be so doped or so heated isn't calculated.", "The remaining notes are on the crystal's structure and ground state.", "The gap in r²SCAN is typically 20 to 30% too narrow, by our tests."], "caution": "Some of these results are doubtful; see the notes after them.", "values": {"net_doping_per_cm3": [1e+18, 1e+19, 1e+20, 1e+21], "seebeck_coefficient_microvolt_per_K": {"300 K": [-390, -201, -62, null], "600 K": [-480, -285, -115, null], "900 K": [-534, -337, -156, null]}, "seebeck_coefficient_with_scattering_by_density_of_states_microvolt_per_K": {"300 K": [-341, -159, -39, null], "600 K": [-432, -239, -79, null], "900 K": [-484, -288, -113, null]}, "seebeck_coefficient_by_axis_microvolt_per_K": {"a": {"300 K": [-390, -201, -62, null], "600 K": [-480, -285, -115, null], "900 K": [-534, -338, -156, null]}, "c": {"300 K": [-390, -200, -62, null], "600 K": [-480, -285, -114, null], "900 K": [-534, -337, -155, null]}}, "conductivity_over_relaxation_time_1e18_per_ohm_m_s": {"300 K": [0.062, 0.62, 5.9, null], "600 K": [0.06, 0.6, 5.8, null], "900 K": [0.059, 0.58, 5.7, null]}, "conductivity_over_relaxation_time_by_axis_1e18_per_ohm_m_s": {"a": {"300 K": [0.064, 0.64, 6.1, null], "600 K": [0.062, 0.62, 6.0, null], "900 K": [0.061, 0.6, 5.9, null]}, "c": {"300 K": [0.058, 0.57, 5.5, null], "600 K": [0.056, 0.56, 5.4, null], "900 K": [0.054, 0.54, 5.3, null]}}, "fermi_level_above_the_conduction_band_bottom_eV": {"300 K": [-0.05, 0.02, 0.17, null], "600 K": [-0.16, -0.03, 0.15, null], "900 K": [-0.29, -0.1, 0.13, null]}, "conductivity_mass_in_electron_masses": {"300 K": [0.45, 0.46, 0.48, null], "600 K": [0.47, 0.47, 0.49, null], "900 K": [0.48, 0.48, 0.5, null]}, "seebeck_mass_in_electron_masses": {"300 K": [0.45, 0.45, 0.46, null], "600 K": [0.45, 0.45, 0.46, null], "900 K": [0.46, 0.46, 0.46, null]}, "highest_power_factor_over_relaxation_time_1e10_W_per_m_K2_s": {"300 K": 2.8, "600 K": 7.7, "900 K": 14}, "doping_at_that_power_factor_per_cm3": {"300 K": 3e+19, "600 K": 8e+19, "900 K": 1e+20}, "seebeck_coefficient_at_that_power_factor_microvolt_per_K": {"300 K": -130, "600 K": -131, "900 K": -135}, "gap_of_these_bands_eV": 4.5}, "structure": {"cell": {"a": 5.232, "c": 7.496}, "sites": [["Ca", "1a", 0, 0, 0], ["Al", "2d", "1/3", "2/3", 0.2737], ["Ge", "2d", "1/3", "2/3", 0.727], ["O", "2d", "1/3", "2/3", 0.5005], ["O", "6g", 0.0009, 0.3747, 0.8121]], "relaxed_in": "r²SCAN", "starting_structure": "a calculated one, made by putting other elements into a structure from the Materials Project or the Crystallography Open Database and relaxing it with the learned potential PET-OMat"}, "ground_state": {"method": "r²SCAN", "program": "dft", "energy_above_hull_meV_per_atom": 42, "magnetic_order": "none"}, "notes_on_the_results": {"notes": ["The bands have a gap of 4.50 eV, against a gap of 4.50 eV without spin–orbit coupling.", "Within 0.3 eV of their bottom, the conduction bands have minima at Γ (one valley).", "A null Seebeck coefficient at one doping is where the Fermi level would lie over 0.5 eV beyond the gap, which wasn't calculated."]}, "run_times": {"this_property": ["r²SCAN+SOC single point with band energies, 2 runs (13 atoms, 48 k-points): 16 s (bands at 28 k-points) and 47 s (bands at 38 k-points) on 4 vCPUs (AMD EPYC).", "r²SCAN+SOC single point with band energies (13 atoms, 48 k-points, bands at 68 k-points): 3 s on one H100 GPU.", "BoltzTraP2, band interpolation and Boltzmann transport (13 atoms, 9 bands, 94 irreducible k-points): 4 s on 4 vCPUs (AMD EPYC).", "BoltzTraP2, band interpolation and search for valleys (13 atoms, 9 bands, 94 irreducible k-points): 2 s on 4 vCPUs (Intel Xeon).", "Together these used 4.6 vCPU-minutes and 3 s of an H100."]}}